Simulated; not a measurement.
{"formula": "TiO2", "space_group": "I4_1/amd", "property": "core-level shift in X-ray photoemission", "of": {"line": "O 1s", "reference": "IrO₂, in space group 136"}, "method": {"name": "r²SCAN without spin–orbit coupling, with a core electron taken out of one atom in a supercell of 54 atoms, and the valence electrons relaxed (ΔSCF). Our own script subtracts the reference crystal's result", "program": "VASP 6.6.1, with our DFT code and pydefect 0.10.1 for a charged supercell's images", "known_error": "In our tests on 16 lines of oxides with a gap, 11 shifts were 0.4 to 1.5 eV above the measured ones, by 1.1 on average, and the others, which were Ti's and those of the narrow-gap Bi₂O₂Se, were up to 0.8 below them."}, "notes": ["The hole leaves the supercell charged. The screening part includes a correction of +0.41 eV for its periodic images, with the electrons' permittivity of 5.7 to 6.2 that our DFT code gives in r²SCAN.", "Counted from the valence band's top, as the known error's measurements of such crystals are too, a shift tells as much of that top as of the atom's charge. Counted from the Fermi level, as most spectra are, the line would lie higher by up to that top's real distance from the conduction band. The top is r²SCAN's, whose error differs between kinds of state, so a small shift between two crystals with unlike tops may be the functional's.", "A positive shift is a higher binding energy than the reference's. The initial-state part is from the level's depth in the ground state, and the screening part is positive where the hole is screened less well than in the reference. Satellites, vibrations and surfaces are left out.", "The level's depth is from the crystal's own cell, and the screening part from two runs of the supercell with the same settings, with the hole and without. There the hole's atom is a species of its own, and the others may have softer PAW files.", "The reference was calculated at its measured structure.", "The remaining notes are on the crystal's structure and ground state.", "The gap in r²SCAN is typically 20 to 30% too narrow, by our tests."], "structure": {"origin_choice": 2, "cell": {"a": 3.778, "c": 9.583}, "sites": [["Ti", "4a", 0, 0.75, 0.125], ["O", "8e", 0, 0.25, 0.0823]], "relaxed_in": "r²SCAN", "starting_structure": "a measured one from the Crystallography Open Database"}, "values": {"binding_energy_from_the_valence_band_top_eV": 527.63, "binding_energy_shift_eV": -2.37, "initial_state_part_eV": -3.41, "screening_part_eV": 1.04, "counted_from": "the valence band's top", "reference_counted_from": "the Fermi level"}, "ground_state": {"method": "r²SCAN", "program": "our DFT code", "energy_above_hull_meV_per_atom": 0, "magnetic_order": "none"}, "run_times": {"this_property": ["Our DFT code, r²SCAN DFPT permittivity and Born charges with their ground state (6 atoms, 243 k-points, 243-point k-mesh for the density and further k-points of its own for the field's response): 7 s on 4 vCPUs (AMD EPYC).", "pydefect, image-charge correction: 2 s on 4 vCPUs (AMD EPYC).", "Its runs, timed or not, include those on its reference."]}}